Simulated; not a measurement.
{"formula": "SrAu3Sc4O12", "space_group": "Im-3", "property": "magnetic ground state among collinear orders", "method": {"name": "r²SCAN", "program": "dft", "known_error": "On oxides and halides that come out as metals without a U in our tests, it told rightly whether a magnet has a net moment or is an antiferromagnet in 25 of 44, and gave moments to 32 of 38 that have no magnetic order. Its competing phases and elements may have used any of our builds. Put on one zero, their energies agreed within 0.13 meV per atom in nine of ten, but about one magnetic run in fifty ended in another state."}, "notes": ["The moments are spins alone, and a site's is that within a sphere whose radius is about 0.4 of its atom's shortest bond.", "The values with spin–orbit coupling rest on a further run, with no atom moved and the spins started along c. All the others leave it out.", "Without a U, r²SCAN can turn an insulating oxide or halide with moments into a metal.", "r²SCAN can give a metal moments that are too large, or that the real one lacks, and can choose the wrong order."], "caution": "Some of these results are doubtful; see the notes after them.", "structure": {"cell": {"a": 7.852}, "sites": [["Sr", "2a", 0, 0, 0], ["Au", "6b", 0, 0.5, 0.5], ["Sc", "8c", 0.25, 0.25, 0.25], ["O", "24g", 0, 0.1691, 0.3085]], "relaxed_in": "r²SCAN", "starting_structure": "a calculated one from the Alexandria database"}, "values": {"magnetic_order": "ferromagnetic", "kind_of_order_is_decided_in_this_method": false, "net_moment_μB_per_formula_unit": 1.0, "magnetisation_T": 0.048, "site_moments_μB": {"Au": 0.09, "O": 0.05}, "spin_polarisation_at_fermi_level_percent": -79, "whole_band_gap_of_the_insulating_spin_eV": 2.36, "with_spin_orbit": {"net_spin_moment_μB_per_formula_unit": 0.9}, "without_it_on_the_same_k_points": {"net_spin_moment_μB_per_formula_unit": 1.0}, "list_of_orders": [{"order": "parallel spins", "energy_meV_per_magnetic_atom": 0}, {"order": "no moments", "energy_meV_per_magnetic_atom": 6.6}]}, "ground_state": {"method": "r²SCAN", "program": "dft", "energy_above_hull_meV_per_atom": 63}, "notes_on_the_results": {"notes": ["By their coarse meshes of k-points, the list's energies can be several meV off.", "The polarisation is averaged over about 0.1 eV, and is negative since it favours the minority spin.", "The magnetic order is undecided, since a rougher run with opposed spins, which are slight within the atomic spheres, ended near or below parallel spins and wasn't followed up. The values are for the lowest of the other states.", "No state is clearly lower than this one, of those found from five collinear starts. The list's distances and energies, per Au, are from rougher runs with fewer k-points, on the structure relaxed from parallel spins. With the full k-points, and relaxed only where that promised a gain, the best other state lies 6.5 meV per Au higher. One rougher run, whose opposed spins are slight within the atomic spheres, ended 2.4 meV per Au above parallel spins, and isn't counted among the other states. So parallel spins may lead by less or not at all.", "The ground state's Fermi level lies about 0.2 eV below a gap of about 2.1 eV, with 1 hole between them for every 20 atoms. A functional without exact exchange, or a high symmetry, can spread out a carrier that the real crystal traps. It is a half-metal, with its gap in the majority spin. The polarisation's average reaches an edge of that gap, so the polarisation isn't a half-metal's 100% in the other spin, and the crystal may only be near one."]}}